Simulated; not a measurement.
{"series": "Ions by the loss of acac from Rh(acac)L (L neutral), in the gas", "what_changes": "the ligand L", "about": "These values are gathered from the members' own records, and the series may have further members that aren't given here. A pair of members is compared in the methods that have both. The methods disagree on it if two put it in opposite orders, each by more than any stated margin, and it's otherwise too close to tell if one is within that margin. Signs are counted likewise. A percentage is null where the mean size is within the margin. Agreement between methods doesn't show that they're right.", "quantities": [{"quantity": "the threshold at 0 K of dissociative attachment, with the electron on what is lost, in eV", "methods_and_checks": ["A threshold is the least energy that an electron has to bring for the parts at rest, with no barrier or resonance calculated, and a negative one means that the step gives out energy. Single points in PySCF, in a triple-zeta basis with diffuse functions (quadruple zeta for CCSD(T)), on ωB97X-D3(BJ) structures, with a shared spin–orbit shift and, unless the value is vertical, zero-point energy. A member may never have been made. Each ion has the lowest form that any start reached. Other isomers weren't searched for, and may lie lower. Thresholds of attachment aren't checked against measurements."], "members": [{"member": "e⁻ + Rh(acac)(cod) → Rh(cod) + acac⁻ (L = cod, 1,5-cyclooctadiene)", "ωB97M-V": 1.57, "PBE0-D3(BJ)": 1.54, "r²SCAN-D4": 1.71, "B2GP-PLYP-D3(BJ)": 1.7}, {"member": "e⁻ + Rh(acac)(chd) → Rh(chd) + acac⁻ (L = chd, 1,3-cyclohexadiene)", "ωB97M-V": 1.7, "PBE0-D3(BJ)": 1.77, "r²SCAN-D4": 1.99, "B2GP-PLYP-D3(BJ)": 2.05}, {"member": "e⁻ + Rh(acac)(C4H6) → Rh(C4H6) + acac⁻ (L = C4H6, butadiene)", "ωB97M-V": 1.52, "PBE0-D3(BJ)": 1.6, "r²SCAN-D4": 1.85, "B2GP-PLYP-D3(BJ)": 1.88}, {"member": "e⁻ + Rh(acac)(C2H4) → Rh(C2H4) + acac⁻ (L = C2H4, ethylene)", "ωB97M-V": 0.66, "PBE0-D3(BJ)": 0.68, "r²SCAN-D4": 0.92, "B2GP-PLYP-D3(BJ)": 0.73}, {"member": "e⁻ + Rh(acac)(CO) → Rh(CO) + acac⁻ (L = CO, carbonyl)", "ωB97M-V": 0.61, "PBE0-D3(BJ)": 0.73, "r²SCAN-D4": 0.98, "B2GP-PLYP-D3(BJ)": 0.69}], "agreement": {"margin": 0.05, "all methods": {"on_each_member's_sign": {"agree": 5, "disagree": 0}, "on_each_pair's_order": {"agree": 8, "disagree": 0, "too_close_to_tell": 2}}, "PBE0-D3(BJ) against ωB97M-V": {"on_each_member's_sign": {"agree": 5, "disagree": 0}, "on_each_pair's_order": {"agree": 8, "disagree": 0, "too_close_to_tell": 2}, "mean_difference": 0.052, "mean_absolute_difference_as_percent_of_the_mean_size": 5.3, "mean_absolute_difference_in_changes_between_members_as_percent_of_their_mean_size": 11.7}, "r²SCAN-D4 against ωB97M-V": {"on_each_member's_sign": {"agree": 5, "disagree": 0}, "on_each_pair's_order": {"agree": 8, "disagree": 0, "too_close_to_tell": 2}, "mean_difference": 0.278, "mean_absolute_difference_as_percent_of_the_mean_size": 22.9, "mean_absolute_difference_in_changes_between_members_as_percent_of_their_mean_size": 17.2}, "B2GP-PLYP-D3(BJ) against ωB97M-V": {"on_each_member's_sign": {"agree": 5, "disagree": 0}, "on_each_pair's_order": {"agree": 8, "disagree": 0, "too_close_to_tell": 2}, "mean_difference": 0.198, "mean_absolute_difference_as_percent_of_the_mean_size": 16.3, "mean_absolute_difference_in_changes_between_members_as_percent_of_their_mean_size": 27.5}}}, {"quantity": "the threshold at 0 K of dissociative ionisation, in eV", "methods_and_checks": ["A threshold is the least energy that an electron has to bring for the parts at rest, with no barrier or resonance calculated, and a negative one means that the step gives out energy. Single points in PySCF, in a triple-zeta basis with diffuse functions (quadruple zeta for CCSD(T)), on ωB97X-D3(BJ) structures, with a shared spin–orbit shift and, unless the value is vertical, zero-point energy. A member may never have been made. Each ion has the lowest form that any start reached. Other isomers weren't searched for, and may lie lower. The check that follows covers only the members that are marked as within it. On 16 measured thresholds of dissociative ionisation (of halomethanes, three hydrides and three carbonyls), ωB97M-V is off by a mean of 0.25 eV (2.1%), which passes the limit of 3% that was set beforehand, as do its trends."], "members": [{"member": "e⁻ + Rh(acac)(cod) → Rh(cod)⁺ + acac + 2 e⁻ (L = cod, 1,5-cyclooctadiene)", "ωB97M-V": 10.24, "PBE0-D3(BJ)": 10.14, "r²SCAN-D4": 10.33, "B2GP-PLYP-D3(BJ)": 10.46}, {"member": "e⁻ + Rh(acac)(chd) → Rh(chd)⁺ + acac + 2 e⁻ (L = chd, 1,3-cyclohexadiene)", "ωB97M-V": 10.22, "PBE0-D3(BJ)": 10.22, "r²SCAN-D4": 10.43, "B2GP-PLYP-D3(BJ)": 10.45}, {"member": "e⁻ + Rh(acac)(C4H6) → Rh(C4H6)⁺ + acac + 2 e⁻ (L = C4H6, butadiene)", "ωB97M-V": 10.45, "PBE0-D3(BJ)": 10.48, "r²SCAN-D4": 10.72, "B2GP-PLYP-D3(BJ)": 10.71}, {"member": "e⁻ + Rh(acac)(C2H4) → Rh(C2H4)⁺ + acac + 2 e⁻ (L = C2H4, ethylene)", "ωB97M-V": 10.39, "PBE0-D3(BJ)": 10.46, "r²SCAN-D4": 10.79, "B2GP-PLYP-D3(BJ)": 10.74}, {"member": "e⁻ + Rh(acac)(CO) → Rh(CO)⁺ + acac + 2 e⁻ (L = CO, carbonyl)", "ωB97M-V": 11.0, "PBE0-D3(BJ)": 11.21, "r²SCAN-D4": 11.63, "B2GP-PLYP-D3(BJ)": 11.47}], "agreement": {"margin": 0.05, "all methods": {"on_each_member's_sign": {"agree": 5, "disagree": 0}, "on_each_pair's_order": {"agree": 8, "disagree": 1, "too_close_to_tell": 1}}, "PBE0-D3(BJ) against ωB97M-V": {"on_each_member's_sign": {"agree": 5, "disagree": 0}, "on_each_pair's_order": {"agree": 8, "disagree": 0, "too_close_to_tell": 2}, "mean_difference": 0.042, "mean_absolute_difference_as_percent_of_the_mean_size": 0.8, "mean_absolute_difference_in_changes_between_members_as_percent_of_their_mean_size": 39.0}, "r²SCAN-D4 against ωB97M-V": {"on_each_member's_sign": {"agree": 5, "disagree": 0}, "on_each_pair's_order": {"agree": 8, "disagree": 1, "too_close_to_tell": 1}, "mean_difference": 0.32, "mean_absolute_difference_as_percent_of_the_mean_size": 3.1, "mean_absolute_difference_in_changes_between_members_as_percent_of_their_mean_size": 71.8}, "B2GP-PLYP-D3(BJ) against ωB97M-V": {"on_each_member's_sign": {"agree": 5, "disagree": 0}, "on_each_pair's_order": {"agree": 8, "disagree": 0, "too_close_to_tell": 2}, "mean_difference": 0.306, "mean_absolute_difference_as_percent_of_the_mean_size": 2.9, "mean_absolute_difference_in_changes_between_members_as_percent_of_their_mean_size": 35.0}}}, {"quantity": "the threshold at 0 K of dissociative attachment, with the electron on what remains, in eV", "methods_and_checks": ["A threshold is the least energy that an electron has to bring for the parts at rest, with no barrier or resonance calculated, and a negative one means that the step gives out energy. Single points in PySCF, in a triple-zeta basis with diffuse functions (quadruple zeta for CCSD(T)), on ωB97X-D3(BJ) structures, with a shared spin–orbit shift and, unless the value is vertical, zero-point energy. A member may never have been made. Each ion has the lowest form that any start reached. Other isomers weren't searched for, and may lie lower. Thresholds of attachment aren't checked against measurements."], "members": [{"member": "e⁻ + Rh(acac)(cod) → Rh(cod)⁻ + acac (L = cod, 1,5-cyclooctadiene)", "note": "The methods disagree on the spin of Rh(cod)⁻: the triplet is lower in PBE0-D3(BJ) and r²SCAN-D4, by up to 0.18 eV. The relaxed Rh(cod)⁻ is taken as the singlet in every method.", "ωB97M-V": 4.26, "PBE0-D3(BJ)": 4.24, "r²SCAN-D4": 4.32, "B2GP-PLYP-D3(BJ)": 4.21}, {"member": "e⁻ + Rh(acac)(chd) → Rh(chd)⁻ + acac (L = chd, 1,3-cyclohexadiene)", "note": "In the reference determinant of B2GP-PLYP-D3(BJ), Rh(chd)⁻ is a mixture of spins (⟨S²⟩ is 2.18, against 2.00 for a pure triplet), which makes B2GP-PLYP-D3(BJ) less sure.", "ωB97M-V": 4.12, "PBE0-D3(BJ)": 3.99, "r²SCAN-D4": 4.08, "B2GP-PLYP-D3(BJ)": 4.52}, {"member": "e⁻ + Rh(acac)(C4H6) → Rh(C4H6)⁻ + acac (L = C4H6, butadiene)", "note": "The methods disagree on the spin of Rh(C4H6)⁻: the triplet is lower in PBE0-D3(BJ) and r²SCAN-D4, by up to 0.14 eV. The relaxed Rh(C4H6)⁻ is taken as the singlet in every method.", "ωB97M-V": 3.84, "PBE0-D3(BJ)": 3.88, "r²SCAN-D4": 4.03, "B2GP-PLYP-D3(BJ)": 3.88}, {"member": "e⁻ + Rh(acac)(C2H4) → Rh(C2H4)⁻ + acac (L = C2H4, ethylene)", "note": "In ωB97M-V, Rh(C2H4)⁻ is a mixture of spins (⟨S²⟩ is 0.53, against 0.00 for a pure singlet), and no energy is corrected for that.", "ωB97M-V": 3.07, "PBE0-D3(BJ)": 2.9, "r²SCAN-D4": 2.97, "B2GP-PLYP-D3(BJ)": 3.26}, {"member": "e⁻ + Rh(acac)(CO) → Rh(CO)⁻ + acac (L = CO, carbonyl)", "ωB97M-V": 2.47, "PBE0-D3(BJ)": 2.24, "r²SCAN-D4": 2.28, "B2GP-PLYP-D3(BJ)": 1.91}], "agreement": {"margin": 0.05, "all methods": {"on_each_member's_sign": {"agree": 5, "disagree": 0}, "on_each_pair's_order": {"agree": 8, "disagree": 1, "too_close_to_tell": 1}}, "PBE0-D3(BJ) against ωB97M-V": {"on_each_member's_sign": {"agree": 5, "disagree": 0}, "on_each_pair's_order": {"agree": 10, "disagree": 0}, "mean_difference": -0.102, "mean_absolute_difference_as_percent_of_the_mean_size": 3.3, "mean_absolute_difference_in_changes_between_members_as_percent_of_their_mean_size": 14.9}, "r²SCAN-D4 against ωB97M-V": {"on_each_member's_sign": {"agree": 5, "disagree": 0}, "on_each_pair's_order": {"agree": 9, "disagree": 0, "too_close_to_tell": 1}, "mean_difference": -0.016, "mean_absolute_difference_as_percent_of_the_mean_size": 3.3, "mean_absolute_difference_in_changes_between_members_as_percent_of_their_mean_size": 19.9}, "B2GP-PLYP-D3(BJ) against ωB97M-V": {"on_each_member's_sign": {"agree": 5, "disagree": 0}, "on_each_pair's_order": {"agree": 9, "disagree": 1}, "mean_difference": 0.004, "mean_absolute_difference_as_percent_of_the_mean_size": 7.0, "mean_absolute_difference_in_changes_between_members_as_percent_of_their_mean_size": 46.7}}}]}